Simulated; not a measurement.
{"formula": "Ru2VSi", "space_group": "Fm-3m", "property": "relaxed structure and ground state", "method": {"name": "BLYP", "program": "dft", "in_general": "The crystal is relaxed with density functional theory in a plane-wave PAW code, using BLYP, a GGA functional, with spin. DFT starts from a learned potential's guess (PET-MAD or PET-OMat) where that lies near the starting structure, and from the starting structure too where the guess goes far. A few collinear magnetic orders are tried wherever a moment survives, and the relaxation keeps the starting symmetry unless such an order lowers it. All this is at 0 K, for perfectly ordered crystals, without zero-point energy, spin–orbit coupling, a Hubbard U or long-range dispersion forces."}, "structure": {"cell": {"a": 6.017}, "sites": [["Ru", "8c", 0.25, 0.25, 0.25], ["V", "4a", 0, 0, 0], ["Si", "4b", 0.5, 0.5, 0.5]], "relaxed_in": "BLYP", "starting_structure": "a calculated one from the Materials Project", "before_relaxation": {"space_group": "Fm-3m", "cell": {"a": 5.907}, "sites": [["Ru", "8c", 0.25, 0.25, 0.25], ["V", "4a", 0, 0, 0], ["Si", "4b", 0.5, 0.5, 0.5]]}}, "values": {"volume_Å3_per_atom": 13.62, "density_g_per_cm3": 8.57, "formation_energy_eV_per_atom": -0.404, "band_gap_eV": 0.0, "magnetic_order": "antiferromagnetic", "net_spin_moment_μB_per_formula_unit": 0.0, "largest_atomic_spin_moment_μB": 0.87}, "notes_on_the_results": {"notes": ["Relaxed Ru₂VSi: space group Fm-3m, 4 atoms in the primitive cell, 13.62 Å³ per atom, 8.57 g/cm³", "Neighbours: Ru has 4 V at 2.61 Å, 4 Si at 2.61 Å and 6 Ru at 3.01 Å. V has 8 Ru at 2.61 Å and 6 Si at 3.01 Å. Si has 8 Ru at 2.61 Å and 6 V at 3.01 Å.", "Formation energy: −0.404 eV per atom, from hcp Ru (space group P6_3/mmc), bcc V (space group Im-3m) and Si (space group Fd-3m).", "Magnetism: antiferromagnetic, with no net moment. Spins are opposed in 2/3 of the V–V pairs at 4.25 Å and in none at 6.02 Å. The spins form alternating (100) layers, 3.0 Å apart. The moments within atomic spheres, whose radii are about 0.4 of each atom's shortest bond and so grow with it, are V ±0.87 μB.", "This is the lowest state found from six collinear starts. On the structure relaxed from parallel spins, rougher runs with fewer k-points give the states these energies in meV per V, by the share of V–V pairs that are opposed: this order (2/3 at 4.26 Å and none at 6.02 Å), −5.2; parallel, 0; 2/3 at 4.26 Å and 1/3 at 6.02 Å, +10.9; half at 4.26 Å and 2/3 at 6.02 Å, +12.0. With each relaxed and with the full k-points, this state lies 4.0 meV per V below parallel spins. The list leaves out further states, from +12.2 up.", "Band gap (BLYP): none, so it is a metal. The density of states at the Fermi level, averaged over about 0.1 eV, is 0.66 per eV per atom."]}, "run_times": {"this_calculation": ["The learned potential PET-OMat, first guess at the structure, which DFT may not use (4 atoms): 7 s on 4 vCPUs (Intel Xeon).", "BLYP single point, 8 runs: from 5 s (8 atoms, 256 k-points, spin-polarised, light settings) to 44 s (16 atoms, 128 k-points, spin-polarised, light settings) on 4 vCPUs, summing to 1.8 min.", "BLYP single point (8 atoms, 2,048 k-points, spin-polarised): 11 s on 16 vCPUs (AMD EPYC).", "BLYP relaxation, 2 runs (4 atoms, spin-polarised): 9 s (9×9×9 k-mesh, 5 steps) and 34 s (16×16×16 k-mesh, 4 steps) on 4 vCPUs.", "BLYP relaxation (8 atoms, 2,048 k-points, spin-polarised, 4 steps): 49 s on 16 vCPUs (Intel Xeon).", "BLYP single point with band energies (8 atoms, 2,048 k-points, bands at 207 k-points, spin-polarised): 21 s on 16 vCPUs (AMD EPYC).", "Together these used 32 vCPU-minutes."]}}